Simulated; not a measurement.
{"formula": "EuNpO4", "space_group": "C2/c", "property": "magnetic ground state among collinear orders", "method": {"name": "r²SCAN+U (U = 1 eV on Np)", "program": "dft", "known_error": "Our tests don't give its error for the magnetic order of a compound of Np or Pu, and it can choose the wrong order, or give one to a crystal that really has none."}, "notes": ["The moments are spins alone, and a site's is that within a sphere whose radius is about 0.4 of its atom's shortest bond.", "A label such as O1 counts that element's sites, in the structure's order.", "The values with spin–orbit coupling rest on a further run, with no atom moved and the spins started along c. All the others leave it out. A small change in an actinide's spin doesn't show that the coupling matters little.", "r²SCAN puts Eu's filled 4f levels too high, which narrows the gap of a compound of divalent Eu or closes it, and its volume can be 5% too small. It also binds trivalent Eu too weakly, by about 0.6 eV for each Eu atom beyond its usual error, in our test against measurement.", "The moments on neptunium are the spins alone, without the orbital moment, which opposes the spin and is usually as large or larger. The real moments on neptunium, and their order, may be quite different, or they may vanish.", "Beside the open 4f shell of trivalent Ce, Eu or Yb, the gap in r²SCAN+U usually opens at the 4f levels, and was 4 to 8 times too narrow in our tests on five oxides.", "With spin–orbit coupling a gap in r²SCAN+U is usually too narrow, so it needn't be nearer the real one than the gap without."], "caution": "Some of these results are doubtful; see the notes after them.", "values": {"magnetic_order": "ferromagnetic", "kind_of_order_is_decided_in_this_method": true, "net_moment_μB_per_formula_unit": 8.0, "magnetisation_T": 1.16, "site_moments_μB": {"Eu": 5.98, "Np": 1.77, "O1": -0.12, "O2": -0.07}, "with_spin_orbit": {"sizes_of_spin_moments_μB": {"Eu": 5.96, "Np": 1.63}, "net_spin_moment_μB_per_formula_unit": 7.85}, "without_it_on_the_same_k_points": {"sizes_of_spin_moments_μB": {"Eu": 5.98, "Np": 1.77}, "net_spin_moment_μB_per_formula_unit": 8.0}, "list_of_orders": [{"order": "parallel spins", "energy_meV_per_magnetic_atom": 0}, {"order": "spins opposed in none of the Np–Np pairs at 3.85 Å, half at 5.43 Å and none of the Eu–Eu pairs at 3.73 Å", "energy_meV_per_magnetic_atom": 3.7}, {"order": "spins opposed in none of the Np–Np pairs at 3.85 Å, none at 5.43 Å and all of the Eu–Eu pairs at 3.73 Å", "energy_meV_per_magnetic_atom": 4.1}, {"order": "spins opposed in all of the Np–Np pairs at 3.85 Å, none at 5.43 Å and all of the Eu–Eu pairs at 3.73 Å", "energy_meV_per_magnetic_atom": 6.4}]}, "structure": {"cell": {"a": 11.778, "b": 5.428, "c": 5.466, "beta": 112.93}, "sites": [["Eu", "4e", 0, 0.234, 0.25], ["Np", "4c", 0.25, 0.25, 0], ["O", "8f", 0.1262, 0.4644, 0.0633], ["O", "8f", 0.1332, 0.0285, 0.6367]], "relaxed_in": "r²SCAN+U (U = 1 eV on Np)", "starting_structure": "a guess, made by putting other elements into another crystal's structure, and relaxing or resizing it with learned potentials"}, "ground_state": {"method": "r²SCAN+U", "program": "dft", "energy_above_hull_meV_per_atom": 0}, "notes_on_the_results": {"notes": ["By their coarse meshes of k-points, the list's energies can be several meV off.", "Its Eu has a moment of about 6 μB, which marks it as trivalent, or nearly so. The real trivalent ion has no moment in its ground state, since its orbital moment, which is left out here, cancels its spin. r²SCAN+U also puts its one empty majority-spin 4f level at or just above the Fermi level, which closes any real gap or makes it far too narrow.", "This is the lowest state found from 14 collinear starts. The list's distances and energies, per Eu or Np atom, are from rougher runs with fewer k-points, on the structure relaxed from parallel spins. With the two compared states relaxed and with the full k-points, the best other state lies 3.7 meV per Eu or Np atom higher. The list leaves out further states, from +5.0 up.", "The electrons with a U may settle in several states, and this is the lowest that a search found in this cell. A run that starts from free atoms' orbitals, with high parallel spins, ends instead in a metal. That lies 5 meV per atom above the lowest state that a search of the orbitals finds, with both on a starting guess that a learned potential had relaxed and DFT hadn't."]}}